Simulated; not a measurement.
{"formula": "Pb0.756Cd0.244S", "space_group": "Fm-3m", "property": "random alloy", "of": {"alloy": "Pb1-xCdxS", "x": 0.244}, "method": {"name": "r²SCAN+rVV10 on a special quasirandom cell of 90 atoms, at 0 K and without the entropy of mixing; the gap is HSE06's without spin–orbit coupling, self-consistent on one k-point, plus what a dense mesh adds in the end members, and with degenerate band edges averaged", "program": "The DFT code, and icet 4.0 for the arrangement", "known_error": "In our tests on seven alloys with a gap and no moments, whose interaction parameters were between 0 and 0.25 eV, those lay 0.03 eV from measured or fitted values on average, usually above."}, "notes": ["The distances are means over each shared site's 6 nearest atoms.", "The formation energy is relative to hcp Cd, fcc Pb and orthorhombic S₈.", "Our list of phases has no other structure of this formula, so none was compared."], "values": {"band_gap_eV": null, "end_members_gaps_in_this_structure_eV": {"PbS": 0.8, "CdS": 1.24}, "mixing_energy_meV_per_atom": 19.5, "interaction_parameter_eV_per_shared_site": 0.212, "formation_energy_eV_per_atom": -0.67, "density_g_per_cm3": 7.26, "volume_Å3_per_atom": 24.71, "volume_above_vegards_law_percent": 0.5, "mean_nearest_neighbour_distances_Å": {"Pb–S": 2.96, "Cd–S": 2.79}}, "structure": {"cell": {"a": 5.825}, "sites": [[{"Pb": 0.756, "Cd": 0.244}, "4a", 0, 0, 0], ["S", "4b", 0.5, 0.5, 0.5]], "relaxed_in": "r²SCAN+rVV10", "starting_structure": "one between the relaxed PbS and CdS, both begun in the structure of PbS, which is a measured one from the Crystallography Open Database"}, "ground_state": {"method": "r²SCAN+rVV10", "program": "dft", "energy_above_hull_meV_per_atom": 29}, "notes_on_the_results": {"notes": ["Its gap in HSE06 has no value. Taken as they stand, this cell's levels give 1.47 eV, but that is 0.6 eV above the line between the end members' gaps, and so small a cell probably lacks the clusters that would narrow it.", "Among measured and predicted phases the hull is of PbS (Fm-3m) and CdS (P6_3mc), and lies 9 meV per atom below the end members in this structure, from which the mixing energy is taken.", "The structure is the supercell's average, in PbS's symmetry, and the atoms lie up to 0.34 Å from its sites. A learned potential took the relaxation's first steps, and DFT finished it."]}, "run_times": {"this_property": ["r²SCAN+rVV10 single point, 9 runs (2 atoms): from 1 s (1,024 k-points) to 12 s (6×6×6 k-mesh, spin-polarised) on 4 vCPUs, summing to 43 s.", "r²SCAN+rVV10 relaxation, 5 runs (2 atoms): from 3 s (6×6×6 k-mesh, 2 steps) to 15 s (9×9×9 k-mesh, 4 steps) on 4 vCPUs (Intel Xeon), summing to 40 s.", "r²SCAN+rVV10 relaxation (90 atoms, 2×2×2 k-mesh, 9 steps): 19 min on 16 vCPUs (AMD EPYC).", "r²SCAN+rVV10 single point with band energies, 8 runs (2 atoms): from 1 s (8×8×8 k-mesh, bands at 7 k-points) to 4 s (45 k-points, bands at 4 k-points) on 4 vCPUs, summing to 19 s.", "r²SCAN+rVV10 single point with band energies (90 atoms, 1 k-point, bands at 4 k-points): 2.8 min on 16 vCPUs (AMD EPYC).", "r²SCAN+rVV10+SOC single point with band energies, 4 runs (2 atoms): from 8 s (6×6×6 k-mesh, bands at 7 k-points) to 18 s (6×6×6 k-mesh, with a search for the band edges over many further k-points) on 4 vCPUs, summing to 50 s.", "r²SCAN+rVV10+SOC single point with band energies (90 atoms, 1 k-point, bands at 1 k-point): 43 min on 16 vCPUs (AMD EPYC).", "The learned potential PET-MAD, first guess at the structure, which DFT may not use (2 atoms): 7 s on 4 vCPUs (AMD EPYC).", "The learned potential PET-MAD, relaxations of the shaken end members, with the choice of their supercell (90 atoms): 30 s on 4 vCPUs (Intel Xeon).", "HSE06 single point with band energies, 4 runs (2 atoms, bands at 4 k-points): from 8 s (45 k-points) to 46 s (7×7×7 k-mesh) on 16 vCPUs, summing to 74 s.", "icet and the learned potential PET-MAD, search for a special quasirandom structure, and its relaxation to start DFT from (90 atoms): 35 s on 4 vCPUs (Intel Xeon).", "HSE06 single point with unfolded bands (90 atoms, 1 k-point, bands at 1 k-point): 9.4 min on 32 vCPUs (AMD EPYC).", "Together these used 23 vCPU-hours.", "Of these, the runs added for a random alloy's supercell (methods run: r²SCAN+rVV10, a learned potential, HSE06, r²SCAN+rVV10+SOC) used 23 vCPU-hours.", "A calculation may also rest on runs that weren't added for it.", "Its runs, timed or not, include those on its pure end members."]}}